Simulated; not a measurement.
{"formula": "InAl11O17", "space_group": "P6_3/mmc", "property": "Bader charges", "method": {"name": "r²SCAN, with Bader's analysis of the density", "program": "our DFT code", "known_error": "In our tests on over 100 crystals, our DFT code's and VASP's mean charges of an element differed by 0.01 e in the median, and by about 0.3 e at most, in perchlorates, where our DFT code's match a calculation with all the electrons."}, "notes": ["A Bader charge is not an oxidation state: in a salt it's usually smaller, and in an alloy it also counts how the atoms share the space.", "Our own script averages the atoms' charges, and gives any maximum of the density on a bond between two like atoms of a non-metal or metalloid to those atoms.", "The remaining notes are on the crystal's structure and ground state.", "The gap in r²SCAN is typically 20 to 30% too narrow, by our tests."], "values": {"mean_charges_e": {"In": 0.86, "Al": 2.58, "O": -1.72}, "mean_basin_volumes_Å3": {"In": 29.8, "Al": 3.3, "O": 14.1}}, "structure": {"cell": {"a": 5.597, "c": 22.855}, "sites": [["In", "2c", "1/3", "2/3", 0.25], ["Al", "2a", 0, 0, 0], ["Al", "4f", "1/3", "2/3", 0.5247], ["Al", "4f", "1/3", "2/3", 0.6752], ["Al", "12k", 0.1673, 0.3346, 0.1053], ["O", "2d", "1/3", "2/3", 0.75], ["O", "4e", 0, 0, 0.1396], ["O", "4f", "1/3", "2/3", 0.0548], ["O", "12k", 0.157, 0.314, 0.5491], ["O", "12k", 0.4985, 0.997, 0.1436]], "relaxed_in": "r²SCAN", "starting_structure": "a calculated one from the Materials Project"}, "ground_state": {"method": "r²SCAN", "program": "our DFT code", "energy_above_hull_meV_per_atom": 38, "magnetic_order": "none"}, "run_times": {"this_property": ["Our DFT code, r²SCAN single point with Bader charges (58 atoms, 98 k-points): 23 s on 16 vCPUs (AMD EPYC)."]}}